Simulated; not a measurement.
{"formula": "Ta6NbRh", "space_group": "Amm2", "property": "Bader charges", "method": {"name": "r²SCAN, with Bader's analysis of the density", "program": "our DFT code", "known_error": "In our tests on over 100 crystals, our DFT code's and VASP's mean charges of an element differed by 0.01 e in the median, and by about 0.3 e at most, in perchlorates, where our DFT code's match a calculation with all the electrons."}, "notes": ["Sites are numbered by element in the order of the structure's list, and are given only where an element's atoms differ by 0.05 e or more.", "A Bader charge is not an oxidation state: in a salt it's usually smaller, and in an alloy it also counts how the atoms share the space.", "Our own script averages the atoms' charges, and gives any maximum of the density on a bond between two like atoms of a non-metal or metalloid to those atoms.", "Electrons between the atoms, as in an electride, count as an atom's unless the density has a maximum there.", "The values leave out spin–orbit coupling."], "values": {"mean_charges_e": {"Ta": 0.16, "Nb": 0.37, "Rh": -1.36}, "charges_of_unlike_sites_e": {"Ta1": 0.32, "Ta2": 0.01, "Ta3": 0.27, "Ta4": 0.05}, "mean_basin_volumes_Å3": {"Ta": 17.2, "Nb": 16.1, "Rh": 19.8}}, "structure": {"cell": {"a": 3.285, "b": 9.168, "c": 9.234}, "sites": [["Ta", "2a", 0, 0, 0], ["Ta", "2b", 0.5, 0, 0.2517], ["Ta", "4d", 0, 0.2462, 0.7531], ["Ta", "4e", 0.5, 0.2485, 0.503], ["Nb", "2a", 0, 0, 0.5042], ["Rh", "2b", 0.5, 0, 0.7548]], "relaxed_in": "r²SCAN", "starting_structure": "a calculated one from the Alexandria database"}, "ground_state": {"method": "r²SCAN", "program": "our DFT code", "energy_above_hull_meV_per_atom": 1, "magnetic_order": "none"}, "run_times": {"this_property": ["Our DFT code, r²SCAN single point with Bader charges (8 atoms, 640 k-points): 80 s on 4 vCPUs (AMD EPYC)."]}}